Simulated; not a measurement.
{"formula": "La2Ge5", "space_group": "Cmmm", "property": "electric field gradients and quadrupole couplings", "method": {"name": "r²SCAN", "program": "dft", "known_error": "In our tests on 74 crystals, 83 quadrupole couplings of various elements lay typically 10% from the measured ones, and within 25% four times in five, though small ones can be far off."}, "notes": ["The gradients are for atoms at rest. Vzz is the tensor's principal value of largest size. A coupling is the size of eQVzz/h, for the isotope's tabulated quadrupole moment Q (Stone, IAEA, INDC(NDS)-0833, 2021). A site's number counts its element's sites in the structure's order."], "values": {"sites": {"La1": {"Vzz_1e21_V_per_m2": 3.4, "asymmetry": 0.71, "Vzz_axis": "along c", "isotope": "139La", "quadrupole_coupling_size_MHz": 16.9, "highest_NQR_line_MHz": 3.43}, "La2": {"Vzz_1e21_V_per_m2": -1.56, "asymmetry": 0.1, "Vzz_axis": "along a", "isotope": "139La", "quadrupole_coupling_size_MHz": 7.75, "highest_NQR_line_MHz": 1.66}, "Ge1": {"Vzz_1e21_V_per_m2": -23.4, "asymmetry": 0.51, "isotope": "73Ge", "quadrupole_coupling_size_MHz": 111, "highest_NQR_line_MHz": 18.1}, "Ge2": {"Vzz_1e21_V_per_m2": -23.0, "asymmetry": 0.51, "isotope": "73Ge", "quadrupole_coupling_size_MHz": 109, "highest_NQR_line_MHz": 17.8}, "Ge3": {"Vzz_1e21_V_per_m2": -11.9, "asymmetry": 0.59, "isotope": "73Ge", "quadrupole_coupling_size_MHz": 56.5, "highest_NQR_line_MHz": 9.15}, "Ge4": {"Vzz_1e21_V_per_m2": -3.74, "asymmetry": 0.17, "isotope": "73Ge", "quadrupole_coupling_size_MHz": 17.7, "highest_NQR_line_MHz": 2.95}, "Ge5": {"Vzz_1e21_V_per_m2": -9.9, "asymmetry": 0.14, "isotope": "73Ge", "quadrupole_coupling_size_MHz": 46.9, "highest_NQR_line_MHz": 7.81}, "Ge6": {"Vzz_1e21_V_per_m2": -8.32, "asymmetry": 0.59, "isotope": "73Ge", "quadrupole_coupling_size_MHz": 39.4, "highest_NQR_line_MHz": 6.38}}}, "structure": {"cell": {"a": 4.065, "b": 38.289, "c": 4.261}, "sites": [["La", "4i", 0, 0.2987, 0], ["La", "4i", 0, 0.4376, 0], ["Ge", "2a", 0, 0, 0], ["Ge", "2c", 0.5, 0, 0.5], ["Ge", "4i", 0, 0.1357, 0], ["Ge", "4j", 0, 0.0942, 0.5], ["Ge", "4j", 0, 0.2302, 0.5], ["Ge", "4j", 0, 0.3622, 0.5]], "relaxed_in": "r²SCAN", "starting_structure": "a guess, made by putting other elements into another crystal's structure, and relaxing or resizing it with learned potentials"}, "ground_state": {"method": "r²SCAN", "program": "dft", "energy_above_hull_meV_per_atom": 93, "magnetic_order": "none"}, "notes_on_the_results": {"notes": ["At Ge1, Ge2, Ge3, Ge4, Ge5 and Ge6, a coarser mesh of k-points may change the gradient by up to a quarter, or by 0.04 × 10²¹ V/m² where it is small."]}, "run_times": {"this_property": ["r²SCAN single point with electric field gradients, 2 runs (14 atoms): 24 s (480 k-points) and 28 s (880 k-points) on 16 vCPUs (AMD EPYC)."]}}